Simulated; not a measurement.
{"formula": "BaGeSiS4", "space_group": "P2_1/m", "property": "point defect", "of": {"defect": "K on Ba's site"}, "method": {"name": "HSE06 supercell at one k-point, with the atoms held where r²SCAN+rVV10 left them after a search in PBEsol, and corrected for its size", "program": "VASP 6.6.1, with our DFT code for the band gap and the permittivities, and pydefect 0.10.1 for the correction", "known_error": "Only two deep acceptors' levels were checked, which were 0.06 and 0.13 eV deeper than measured; it binds localised holes less deeply than our study in r²SCAN, by up to 2 eV in the widest gaps."}, "notes": ["Charges from +1 to −1 were calculated, in a supercell of 56 atoms whose images lie 11.0 Å apart. There, at one k-point, VASP relaxed six defect structures with PBEsol, and then, with r²SCAN+rVV10, the best at each charge that the defect held. A relaxation stops, often at its first step in the second functional, once it is predicted to gain under 4 meV more in the first or 8 meV in the second, and that gain is counted. One that runs out of steps may have up to 50 meV left. The size correction (after Kumagai and Oba) uses a static permittivity of 7.6 to 13.4 by axis.", "Only the nearest neighbours are listed, so longer bonds may be left out.", "The remaining notes are on the crystal's structure and ground state.", "The gap in r²SCAN+rVV10 is typically 20 to 30% too narrow, by our tests."], "caution": "Some of these results are doubtful; see the notes after them.", "values": {"host_band_gap_eV": 3.4, "stable_charges": [0, -1], "further_charges_may_be_stable": true, "transition_levels": [{"charges": "0/-1", "above_valence_band_eV": 0.58, "below_conduction_band_eV": 2.81}]}, "structure": {"cell": {"a": 7.4, "b": 6.544, "c": 7.726, "beta": 108.05}, "sites": [["Ba", "2e", 0.0119, 0.25, 0.2468], ["Ge", "2e", 0.4877, 0.25, 0.2361], ["Si", "2e", 0.3089, 0.25, 0.7722], ["S", "2e", 0.0718, 0.25, 0.8645], ["S", "2e", 0.585, 0.25, 0.9694], ["S", "4f", 0.2857, 0.5049, 0.5933]], "relaxed_in": "r²SCAN+rVV10", "starting_structure": "a calculated one from the Alexandria database"}, "ground_state": {"method": "r²SCAN+rVV10", "program": "our DFT code", "energy_above_hull_meV_per_atom": 30, "magnetic_order": "none"}, "notes_on_the_results": {"notes": ["VASP then ran HSE06 on two of the defect's structures and on the perfect cell, with the atoms held. Those are the states that were stable in r²SCAN or might become so, and the hybrid hasn't tested any other charge. The valence-band top is the perfect cell's highest level, moved by r²SCAN's step from its k-point to the true top, and the gap of 3.4 eV is HSE06's by our DFT code.", "As the Fermi level rises through the gap, the defect's charge goes from 0 to −1. (0/−1) lies 0.58 eV above the valence-band top and 2.81 eV below the conduction-band bottom. No positive state was found to be stable in the gap (but no starting structure put a second hole into the first one's distortion).", "Counting from the valence-band top, the study from r²SCAN+rVV10's energies, in the same gap, has (0/−1) at 0.73 eV.", "At a charge of −1, it has 8 S at 3.13 to 3.49 Å and 1 Ge at 3.52 Å, where Ba had 8 S at 3.12 to 3.39 Å and 1 Ge at 3.55 Å. At a charge of 0, with one unpaired electron and 88% of the atoms' spin on one Ge and three S, it has 7 S at 3.12 to 3.39 Å and 1 Ge at 3.47 Å, where Ba had 8 S at 3.12 to 3.39 Å and 1 Ge at 3.55 Å.", "The study in r²SCAN traps a hole 0.73 eV from the valence-band top, at a charge of 0. Methods can differ by half an eV or more on such a carrier, even on one structure.", "HSE06 often makes so wide a gap too narrow, by a few tenths of an eV or, in the widest, by over 2 eV, so levels may lie further from one edge or both than is given, and one just inside the true gap may be missed."]}, "run_times": {"this_property": ["Our DFT code, r²SCAN single point (14 atoms, 24 k-points): 8 s on 4 vCPUs (Intel Xeon).", "Our DFT code, r²SCAN single point (14 atoms, 120 k-points): 7 s on 16 vCPUs (Intel Xeon).", "Our DFT code, r²SCAN single point with band energies, 2 runs (14 atoms, 24 k-points): 7 s (bands at 40 k-points) and 20 s (bands at 85 k-points) on 16 vCPUs (Intel Xeon).", "Our DFT code, r²SCAN single point with band energies, 3 runs (14 atoms): from 15 s (24 k-points, bands at 20 k-points) to 22 s (24 k-points, bands at 36 k-points) on 4 vCPUs (Intel Xeon), summing to 54 s.", "Our DFT code, HSE06 single point with band energies (14 atoms, 24 k-points, bands at 4 k-points): 6.1 min on 16 vCPUs (Intel Xeon).", "Our DFT code, r²SCAN DFPT Γ-point phonons, permittivity and Born charges with their ground state (14 atoms, 40 k-points, 144-point k-mesh for the field's response in a reduced basis): 6.1 min on 16 vCPUs (Intel Xeon).", "pydefect, finite-size charge corrections, 18 runs: 2 to 4 s each on 4 vCPUs (Intel Xeon), summing to 46 s.", "Its runs, timed or not, include those on the perfect crystal, and the semilocal search for the defect's structures."]}}